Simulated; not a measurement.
{"formula": "ScNi2RuB", "space_group": "P4/mmm", "property": "Bader charges", "method": {"name": "r²SCAN, with Bader's analysis of the density", "program": "our DFT code", "known_error": "In our tests on over 100 crystals, our DFT code's and VASP's mean charges of an element differed by 0.01 e in the median, and by about 0.3 e at most, in perchlorates, where our DFT code's match a calculation with all the electrons."}, "notes": ["A Bader charge is not an oxidation state: in a salt it's usually smaller, and in an alloy it also counts how the atoms share the space.", "Our own script averages the atoms' charges, and gives any maximum of the density on a bond between two like atoms of a non-metal or metalloid to those atoms.", "Electrons between the atoms, as in an electride, count as an atom's unless the density has a maximum there."], "structure": {"cell": {"a": 3.871, "c": 4.078}, "sites": [["Sc", "1a", 0, 0, 0], ["Ni", "2e", 0, 0.5, 0.5], ["Ru", "1c", 0.5, 0.5, 0], ["B", "1d", 0.5, 0.5, 0.5]], "relaxed_in": "r²SCAN", "starting_structure": "a calculated one from the Open Quantum Materials Database"}, "values": {"mean_charges_e": {"Sc": 1.62, "Ni": -0.29, "Ru": -0.66, "B": -0.37}, "mean_basin_volumes_Å3": {"Sc": 10.0, "Ni": 13.1, "Ru": 17.7, "B": 7.2}}, "ground_state": {"method": "r²SCAN", "program": "our DFT code", "energy_above_hull_meV_per_atom": 30, "magnetic_order": "none"}, "run_times": {"this_property": ["Our DFT code, r²SCAN single point with Bader charges (5 atoms, 1,400 k-points): 26 s on 4 vCPUs (AMD EPYC)."]}}